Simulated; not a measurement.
{"formula": "CaAg6F8", "space_group": "R-3", "property": "Seebeck coefficient against doping and temperature", "of": {"carriers": "electrons"}, "method": {"name": "Boltzmann equation at a constant relaxation time, on r²SCAN's bands with spin–orbit coupling", "program": "The DFT code and BoltzTraP2 26.3.1", "known_error": "In our only tests with gaps over 1 eV in r²SCAN, on three oxides and TiCoSb, whose gaps reach 2.2 eV, it fell short of all 14 measured coefficients, typically by a third."}, "notes": ["BoltzTraP2 interpolated the bands from 81 k-points that symmetry leaves distinct, and misses further points near the edges by about 1 meV.", "Each mass is that of one parabolic band with as many electrons and the same conductivity or Seebeck coefficient. Those are of the electrons alone, and count the undoped crystal's own among them.", "The values without an axis are for grains of all orientations side by side.", "While one sign of carrier conducts, the coefficient depends on how the relaxation time changes with energy, and not on its length. The second set of values has scattering in proportion to the density of states, which in doped crystals missed measurements by more, nearly always falling short, and sometimes had the wrong sign.", "The highest power factor is sought among the dopings of 10¹⁷ to 10²¹ per cm³ that give the coefficient the carriers' own sign, and leave the Fermi level within 0.5 eV of the gap.", "Doping only moves the Fermi level in the static crystal's bands, which is crude at 10²¹ per cm³. Phonon drag and polarons are left out, and whether the crystal can be so doped or so heated isn't calculated.", "The remaining notes are on the crystal's structure and ground state.", "r²SCAN puts Cu's and Ag's filled d levels too high, so such a compound's gap is typically 1 to 2 eV too narrow, and can close."], "caution": "Some of these results are doubtful; see the notes after them.", "structure": {"cell": {"a": 9.761, "c": 7.941}, "sites": [["Ag", "18f", -0.006, 0.2221, 0.3642], ["Ca", "3a", 0, 0, 0], ["F", "6c", 0, 0, 0.3049], ["F", "18f", 0.0472, 0.8031, 0.1074]], "relaxed_in": "r²SCAN", "starting_structure": "a calculated one from the Alexandria database"}, "values": {"net_doping_per_cm3": [1e+18, 1e+19, 1e+20, 1e+21], "seebeck_coefficient_microvolt_per_K": {"300 K": [-414, -222, -74, null], "600 K": [-504, -309, -132, null], "900 K": [-528, -361, -176, null]}, "seebeck_coefficient_with_scattering_by_density_of_states_microvolt_per_K": {"300 K": [-363, -178, -48, null], "600 K": [-454, -260, -94, null], "900 K": [-480, -310, -131, null]}, "seebeck_coefficient_by_axis_microvolt_per_K": {"a": {"300 K": [-413, -222, -74, null], "600 K": [-504, -308, -132, null], "900 K": [-528, -361, -176, null]}, "c": {"300 K": [-414, -222, -74, null], "600 K": [-505, -309, -133, null], "900 K": [-530, -362, -177, null]}}, "conductivity_over_relaxation_time_1e18_per_ohm_m_s": {"300 K": [0.051, 0.51, 4.9, null], "600 K": [0.05, 0.5, 4.8, null], "900 K": [0.066, 0.48, 4.7, null]}, "conductivity_over_relaxation_time_by_axis_1e18_per_ohm_m_s": {"a": {"300 K": [0.054, 0.54, 5.2, null], "600 K": [0.053, 0.52, 5.1, null], "900 K": [0.07, 0.51, 4.9, null]}, "c": {"300 K": [0.045, 0.45, 4.4, null], "600 K": [0.044, 0.44, 4.3, null], "900 K": [0.059, 0.43, 4.2, null]}}, "undoped_seebeck_coefficient_microvolt_per_K": {"600 K": -851, "900 K": -576}, "undoped_seebeck_coefficient_with_scattering_by_density_of_states_microvolt_per_K": {"600 K": -825, "900 K": -536}, "undoped_seebeck_coefficient_by_axis_microvolt_per_K": {"a": {"600 K": -848, "900 K": -574}, "c": {"600 K": -857, "900 K": -579}}, "undoped_conductivity_over_relaxation_time_1e18_per_ohm_m_s": {"600 K": 0.00067, "900 K": 0.035}, "undoped_conductivity_over_relaxation_time_by_axis_1e18_per_ohm_m_s": {"a": {"600 K": 0.00071, "900 K": 0.037}, "c": {"600 K": 0.0006, "900 K": 0.031}}, "undoped_carriers_of_each_sign_per_cm3": {"600 K": 1.3e+16, "900 K": 7.1e+17}, "fermi_level_above_the_conduction_band_bottom_eV": {"300 K": [-0.06, 0.01, 0.14, null], "600 K": [-0.17, -0.05, 0.12, null], "900 K": [-0.28, -0.13, 0.09, null]}, "conductivity_mass_in_electron_masses": {"300 K": [0.55, 0.55, 0.58, null], "600 K": [0.57, 0.57, 0.59, null], "900 K": [0.58, 0.59, 0.6, null]}, "seebeck_mass_in_electron_masses": {"300 K": [0.54, 0.54, 0.55, null], "600 K": [0.54, 0.55, 0.55, null], "900 K": [0.55, 0.55, 0.56, null]}, "highest_power_factor_over_relaxation_time_1e10_W_per_m_K2_s": {"300 K": 3.0, "600 K": 8.4, "900 K": 15}, "doping_at_that_power_factor_per_cm3": {"300 K": 3e+19, "600 K": 1e+20, "900 K": 2e+20}, "seebeck_coefficient_at_that_power_factor_microvolt_per_K": {"300 K": -133, "600 K": -132, "900 K": -134}, "gap_of_these_bands_eV": 1.05}, "ground_state": {"method": "r²SCAN", "program": "dft", "energy_above_hull_meV_per_atom": 63, "magnetic_order": "none"}, "notes_on_the_results": {"notes": ["The undoped crystal's own electrons and holes change the coefficient by 10 μV/K or more up to 10¹⁸ per cm³ at 900 K, and the second set's often at heavier doping and lower temperature too. Those values hang on the gap, and on giving electrons and holes the same relaxation time. r²SCAN usually makes a gap too narrow. HSE06 gives these bands a gap of 2.36 eV.", "The bands have a gap of 1.05 eV, against a gap of 1.16 eV without spin–orbit coupling.", "Within 0.3 eV of their bottom, the conduction bands have minima at Γ (one valley).", "The undoped values hang on the gap, and the coefficient above all on the assumption that electrons and holes have the same relaxation time. At 600 K they hold only for a perfect crystal, since a real one's defects can outnumber so few carriers. At 600 K the coefficient can be tens of μV/K off, since the sums count no state over 18 kT from the Fermi level. At 300 K the gap is too wide for the sums to give them.", "A null Seebeck coefficient at one doping is where the Fermi level would lie over 0.5 eV beyond the gap, which wasn't calculated."]}, "run_times": {"this_property": ["r²SCAN+SOC single point with band energies, 3 runs (15 atoms, 54 k-points): from 12 s (bands at 48 k-points) to 37 s (bands at 34 k-points) on 16 vCPUs, summing to 65 s.", "BoltzTraP2, band interpolation and Boltzmann transport (15 atoms, 21 bands, 81 irreducible k-points): 12 s on 4 vCPUs (AMD EPYC).", "BoltzTraP2, band interpolation and search for valleys (15 atoms, 21 bands, 81 irreducible k-points): 3 s on 4 vCPUs (AMD EPYC).", "Together these used 18 vCPU-minutes."]}}